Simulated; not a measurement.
{"formula": "Ag6Cu6Sb4SeS12", "space_group": "I-43m", "property": "relaxed structure and formation energy", "method": {"name": "r²SCAN", "program": "dft", "known_error": "On compounds other than oxides and halides in our tests, it missed measured formation enthalpies by 0.06 eV per atom and volumes by 1.6% on average. Its competing phases and elements may have used any of our builds. Put on one zero, their energies agreed within 0.13 meV per atom in nine of ten, but about one magnetic run in fifty ended in another state."}, "notes": ["A learned potential took the relaxation's first steps, and DFT finished it. No distortion of lower symmetry was looked for, except any that an order of spins or orbitals brings, so the crystal may be unstable against one.", "The values with spin–orbit coupling rest on a further run, with no atom moved and the spins started along c. All the others leave it out.", "The hull is built from a list of measured and predicted phases of these elements, in the same method. Most of those were relaxed by a learned potential and then loosely by DFT, which in a few left the potential's cell as it was.", "In our tests the cohesive energies of 22 transition metals missed by 0.4 eV per atom on average, and a compound carries its elements' errors in proportion.", "The states at the Fermi level are averaged over about 0.1 eV.", "Our list of phases has no other structure of this formula, so none was compared."], "caution": "Some of these results are doubtful; see the notes after them.", "structure": {"cell": {"a": 10.732}, "sites": [["Ag", "12e", 0.2408, 0, 0], ["Cu", "12d", 0.25, 0.5, 0], ["Sb", "8c", 0.2248, 0.2248, 0.2248], ["Se", "2a", 0, 0, 0], ["S", "24g", 0.1297, 0.1297, 0.6209]], "relaxed_in": "r²SCAN", "before_relaxation": {"source": "a calculated one from the Open Quantum Materials Database", "space_group": "I-43m", "cell": {"a": 10.799}, "sites": [["Ag", "12e", 0.2416, 0, 0], ["Cu", "12d", 0.25, 0.5, 0], ["Sb", "8c", 0.2238, 0.2238, 0.2238], ["Se", "2a", 0, 0, 0], ["S", "24g", 0.1298, 0.1298, 0.6207]]}}, "values": {"formation_energy_eV_per_atom": -0.257, "energy_above_hull_meV_per_atom": 26, "cohesive_energy_eV_per_atom": 3.32, "band_gap_eV": 0.0, "states_at_fermi_level_per_eV_per_atom": 0.49, "unenhanced_sommerfeld_coefficient_mJ_per_K2_per_mol_of_atoms": 1.15, "density_g_per_cm3": 5.32, "volume_Å3_per_atom": 21.31, "magnetic_order": "ferromagnetic", "kind_of_order_is_decided_in_this_method": true, "net_moment_μB_per_formula_unit": 1.99, "formation_energy_with_spin_orbit_eV_per_atom": -0.254, "band_gap_with_spin_orbit_eV": 0.0, "states_at_fermi_level_with_spin_orbit_per_eV_per_atom": 0.5, "dimensions_of_bonding": 3, "is_polar": false, "nearest_neighbours_Å": {"Cu–S": 2.3, "Ag–S": 2.46, "Sb–S": 2.47, "Ag–Se": 2.58}, "neighbours": {"Ag": "2 S at 2.46 Å and 1 Se at 2.58 Å [AgS₂Se trigonal plane]", "Cu": "4 S at 2.30 Å [CuS₄ tetrahedron]", "Sb": "3 S at 2.47 Å [SbS₃ trigonal pyramid]", "Se": "6 Ag at 2.58 Å", "S": "2 Cu at 2.30 Å, 1 Ag at 2.46 Å and 1 Sb at 2.47 Å"}, "shortest_distances_of_other_pairs_Å": {"Ag–Sb": 3.42, "Ag–Ag": 3.66, "Cu–Cu": 3.79, "Cu–Sb": 3.82, "Ag–Cu": 3.86}, "lowest_mixture_of_other_formulas": [{"formula": "Cu9Sb4S12", "space_group": "R3", "share_of_atoms": 0.575, "formation_energy_eV_per_atom": -0.347, "structure_is_by_analogy": true}, {"formula": "Ag3SbS3", "space_group": "P2_1/c", "share_of_atoms": 0.322, "formation_energy_eV_per_atom": -0.218, "structure_is_from": "the Materials Project"}, {"formula": "Ag2Se", "space_group": "P2_12_12_1", "share_of_atoms": 0.103, "formation_energy_eV_per_atom": -0.132, "structure_is_from": "the Materials Project"}], "energy_above_that_mixture_meV_per_atom": 26}, "notes_on_the_results": {"notes": ["Through its 1 Se and 2 S, Ag shares corners with 5 Ag (Ag–Se–Ag 90 to 180°), 4 Cu and 2 Sb. Through its 4 S, Cu shares corners with 4 Ag, 4 Cu (Cu–S–Cu 111°) and 4 Sb. Through its 3 S, Sb shares corners with 3 Ag and 6 Cu.", "The formation energy is relative to fcc Ag, fcc Cu, rhombohedral Sb, trigonal Se and orthorhombic S₈.", "DFT often gives a metal weak moments that the real one lacks, so this one's may not be real.", "The Cu ions lie on a symmetry axis and, by a rough count from the net moment, may have their d level partly filled. Uniform strains that split it led to no clearly lower state, but no run started from a Jahn–Teller distortion that alternates from ion to ion. So r²SCAN could have missed a gap that needs such a distortion, or an order of the orbitals or charges.", "Its Fermi level lies about 0.3 eV below a gap of about 1.0 eV, with 2 holes between them for every 29 atoms."]}, "run_times": {"relaxation_and_ground_state": ["The learned potential PET-MAD, first guess at the structure, which DFT may not use (29 atoms): 13 s on 4 vCPUs (AMD EPYC).", "r²SCAN single point, 5 runs (29 atoms): from 34 s (4×4×4 k-mesh, light settings) to 58 s (3×3×3 k-mesh, spin-polarised, light settings) on 4 vCPUs (Intel Xeon), summing to 3.8 min.", "r²SCAN single point, 13 runs: from 20 s (29 atoms, 3×3×3 k-mesh, spin-polarised, light settings) to 75 s (58 atoms, 32 k-points, spin-polarised, light settings) on 16 vCPUs (Intel Xeon), summing to 9.2 min.", "r²SCAN relaxation (29 atoms, 4×4×4 k-mesh, spin-polarised, 5 steps): 79 s on 16 vCPUs (Intel Xeon).", "r²SCAN single point with band energies, 2 runs (29 atoms, 6×6×6 k-mesh, spin-polarised): 1.7 min (bands at 10 k-points) and 2.1 min (bands at 32 k-points) on 16 vCPUs (Intel Xeon).", "r²SCAN single point with density of states (29 atoms, 32 k-points, 256-point k-mesh for the density of states, spin-polarised): 47 s on 16 vCPUs (Intel Xeon).", "r²SCAN+SOC single point with density of states (29 atoms, 32 k-points, 256-point k-mesh for the density of states): 3.4 min on 16 vCPUs (Intel Xeon).", "Together these used 5.2 vCPU-hours."]}}